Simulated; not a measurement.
{"formula": "Ba6Sr16Ca7", "space_group": "I4/mmm", "property": "magnetic ground state among collinear orders", "method": {"name": "r²SCAN", "program": "dft", "known_error": "On metals with no moment on V to Ni or in an f shell in our tests, it told rightly whether a magnet has a net moment or is an antiferromagnet in 4 of 7, gave moments to 7 of 18 that have no magnetic order, and made weak magnets' moments several times too large. Its competing phases and elements may have used any of our builds. Put on one zero, their energies agreed within 0.13 meV per atom in nine of ten, but about one magnetic run in fifty ended in another state."}, "notes": ["The moments are spins alone, and a site's is that within a sphere whose radius is about 0.4 of its atom's shortest bond.", "A label such as Ca1 counts that element's sites, in the structure's order."], "caution": "Some of these results are doubtful; see the notes after them.", "values": {"magnetic_order": "antiferromagnetic", "kind_of_order_is_decided_in_this_method": true, "net_moment_μB_per_formula_unit": 0.0}, "structure": {"cell": {"a": 13.364, "c": 19.004}, "sites": [["Ba", "4e", 0, 0, 0.2967], ["Ba", "8h", 0.2883, 0.2883, 0], ["Sr", "16n", 0, 0.2336, 0.1179], ["Sr", "16n", 0, 0.3381, 0.3315], ["Ca", "2a", 0, 0, 0], ["Ca", "4c", 0, 0.5, 0], ["Ca", "8f", 0.25, 0.25, 0.25]], "relaxed_in": "r²SCAN", "starting_structure": "a calculated one from the Alexandria database"}, "ground_state": {"method": "r²SCAN", "program": "dft", "energy_above_hull_meV_per_atom": 58}, "notes_on_the_results": {"notes": ["By their coarse meshes of k-points, the list's energies can be several meV off.", "The crystal's relaxation began in space group Fm-3m with 29 atoms in the primitive cell, and didn't keep that symmetry.", "Spins are parallel out to 9.45 Å, and opposed in all of the Ca2–Ca2 pairs at 9.50 Å and in none at 13.36 Å. The spins form alternating (001) layers, 9.5 Å apart. In the usual cubic axes of the undistorted crystal, they are (100) layers. DFT often gives a metal weak moments that the real one lacks, so this one's may not be real.", "This is the lowest state found from four collinear starts. The list's distances and energies, per magnetic atom, are from rougher runs with fewer k-points, on the structure relaxed from parallel spins. With the two compared states relaxed and with the full k-points, this state lies 153 meV per magnetic atom below parallel spins. Most of the moment lies outside the spheres of the atoms that count as magnetic, so these energies aren't couplings between those atoms' spins. The atoms that count as magnetic here are 2/7 of the Ca."]}}